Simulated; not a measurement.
{"film": "IrAl", "face": "IrAl(110)", "precursor": "Ir(Me-amd)(CO)2", "co_reactants": ["Al(C2H5)3"], "abbreviations": {"HMe-amd": "N,N'-dimethylacetamidine, C4H10N2", "Me-amd": "N,N'-dimethylacetamidinate, C4H9N2"}, "about": "A calculated cycle of thermal atomic layer deposition (ALD), in growth on one face of the film itself, so it says nothing of nucleation on another material. Its values are calculated, and use a measurement only where they say so. The precursor and the process may never have been tried, and volatility wasn't calculated. * marks an adsorbed species, (g) a gas and (s) a solid. Formulas show which atoms are joined, and no multiple bonds.", "caveat": "In rev-vdW-DF2's tests of this slab with Cl, CO and an adatom, a finer k-mesh than the energies' moved an energy of adsorption by up to 0.04 eV (2.2%), a wider cell (where the site was the same) by 0.02 eV (1.0%), and more held layers by 0.08 eV (4.1%), where the percentages are of those energies' mean size.", "series": ["Thermal ALD on IrAl(110) with Al(C2H5)3, in which the metal's precursor changes", "Thermal ALD on IrAl(110) from Ir(Me-amd)(CO)2, in which the co-reactant changes", "Thermal ALD from Ir(Me-amd)(CO)2 and Al(C2H5)3, in which the film or its face changes"], "conditions": "Ir(Me-amd)(CO)2 at 10 Pa for 2 s, then Al(C2H5)3 at 100 Pa for 10 s, each followed by 5 s in vacuum. Single Al(C2H5)3 units are in equilibrium with larger molecules, which are taken to land as such units with no barrier.", "method": {"slab": "The slab was cut from the crystal at rev-vdW-DF2's lattice (a = 3.006 Å), and is 6.5 Å thick, with its lowest 50% of atoms held and Al and Ir outermost. In rev-vdW-DF2 it had the lowest surface energy, by only 1 to 3%, of 8 endings of 5 low-index faces that aren't polar, each in its smallest cell, at chemical potentials midway between those of the film's equilibria with its two neighbouring solids.", "dft": "Plane-wave PAW DFT in our DFT code. Each adsorbed fragment and each step was calculated alone on a slab about 11 to 14 Å wide. Learned potentials proposed poses and paths, and rev-vdW-DF2 gave the structures and the adsorbates' harmonic vibrations. r²SCAN+rVV10, optB88-vdW and RPBE are single points on those. optB88-vdW is close kin to rev-vdW-DF2, so their agreement shows little. RPBE has no dispersion, and can leave a molecule unbound on those structures, which acts as a false barrier to its landing, so its kinetics means little for bulky precursors.", "network": "The steps were listed by rule: the loss of each ligand, the scissions of small fragments, chosen transfers of H and of ligands, and the ways to volatile products. A step outside that list may be faster. A metal complex or silane that any of our cycles doses is taken only in the pose in which it lands, even where a step makes it on the face. Some have a form that is lower by 0.2 to about 2 eV, so such a step can be far too slow. A larger ligand breaks down only by the one or two routes that a rough search with the learned potential PET-MAD found easiest, and takes H in one order. That choice matters: for one Ru precursor, adding other cycles' carbon fragments cut the growth 7 to 600 times, and the precursor's own deposition thousands of times. The co-reactant by itself runs on all this cycle's steps, which depend on the precursor's ligands, so its own deposit, and whether growth counts as self-limited, can differ greatly between cycles on one face.", "rates": "Harmonic transition-state theory, on the adsorbates' own modes less a saddle's lowest, with those under 50 cm⁻¹ raised to that, and ideal gases with their full entropy. There's no tunnelling, and equivalent paths count once. Diffusion and a molecule's landing in its adsorbed state are assumed to have no barrier. An atom joins or leaves a solid, with no barrier, as a bare adatom. On a flat face a lone one usually lies well above the solid, so the last ligand may leave more easily at a real step or island. A metal atom can also do so with one of the face's O, as at a kink, and in a further run with one halogen. Either can give etching, which may or may not be real. Where DFT's layers of a compound film's own elements, or of Al or Zn, gather into islands, atoms also pass straight between those and the solids, which can speed etching as well as growth, though a step's values are a lone adatom's. Other atoms first have to leave theirs.", "simulation": "Our own mean-field rate equations, with 15 sites a nm² and nothing fitted to measurements, ran from the clean face for up to 100 cycles. Residues can go on building up for thousands, so even a growth that isn't marked as still changing may later fall, or stop. By-products never return, one with a metal, Si or B but no C or H leaves no faster than its vapour pressure in that functional allows (where it isn't also a reactant, and the calculated solids and 100 Pa of O2 can make it up; RPBE's is often many powers of ten above the others', and can give false etching), and the face keeps its structure. In a cycle, residues stay on top and block the face, and a solid that their chemical potentials favour is only noted. The precursor was also run by itself, on the steps that all its cycles on this face share, and once more with its metal's carbides, nitrides, oxides and phosphides free to grow and one atomic layer of the film within reach. Any carbon of its own can also become graphite, with no barrier, in a third such run, and in no other. In those three its own O, and its N except on a nitride, are crowded as its other fragments are. No other solid has a surface of its own, so the model can miss the growth of an oxide that ends a real window. The cycles ended sooner only where they repeated exactly, or were very slow to integrate. Any others are marked as still changing if their deposit varied by over 5% plus 0.005 atoms a nm² in the last 30, unless they swing. A swing's mean can depend on the time steps. The metal and each calculated compound of the film's two elements can grow, with no barrier to nucleation or to mixing, though a bare metal atom reaches a compound only through its pure solid, and one atomic layer of the earlier film can react in each cycle, or in the whole of a reactant's run by itself. Many windows rest on that depth. Bare foreign adatoms that are under 1e-20 a site name no solid, unless the face also holds islands of them, or bare carbon chains.", "crowding": "A fragment's binding weakens as in DFT's layers of it, or of one with the same two or more atoms other than H, and steeply beyond the densest, which a small cell can make too sharp for a large ligand. Any other, and NH3, is raised by the layer's spreading pressure times its van der Waals footprint, and if it's volatile by at most its binding. Any attraction in DFT's layers is left out, unless single atoms gather into islands. A gas with a calculated vapour pressure counts as volatile above 1e-4 Pa, a sharp switch that can itself start or stop the growth. Only this cycle's own layers lend their curves, so another cycle on this face may crowd the same fragment differently. A molecule that may lie on top of the layer takes almost no room, so one that evaporates slowly can pile up past a layer. A metal complex's saddle is raised as its reactants are, and any other by the mean of its two sides. There are no hydrogen bonds between unlike species, so NH3 and H2O are hindered too much. In 5678 of our rev-vdW-DF2 calculations of a fragment or a saddle in a layer of another, made after this rule was chosen, the mean rise was 0.52 eV, and 0.80 eV by this rule, whose mean error was 0.50 eV (77% of the rises' mean size). 40% of those layers were of O, CO, Cl or F, and 75% on pure metals. A full layer can jam, since a step's products need their whole size in it, which can give a false lack of growth. Growth can be very sensitive to those sizes: making one residue 7% smaller cut one cycle's a hundredfold, and giving fragments that differ only in H their own sizes, in place of one, moved some onsets by over 200 K, in several functionals alike. The model also assumes that H crowds only H, that bare metal atoms crowd only each other, that a co-reactant's own O, N, halogen, Si, B, Al or Zn species crowd only each other (but for O beside a halide or oxide precursor), and that all the rest crowd each other. In DFT's layers those groups do crowd each other. The assumption stands in for a real layer's defects and for reactions on top of it, so the groups' amounts can add up to more than a real face holds. One further run has a single group. Where a layer was calculated in two cells, and its lone fragment binds more strongly in the wider one than in the narrower, that gain is left out, as is any smaller repulsion."}, "checks_against_measurements": ["This model missed our pass mark against published processes (70% of each outcome right, and temperatures within 50 K, better than guessing their median and 75% in order). So did an earlier version, whose cases guided its changes. It ran at its own doses, on flat faces, and is fitted to no case, but wasn't built blind to any. Growth counted, self-limited or not, at any temperature that the paper tried, unless one foreign solid stayed favoured. The figures are rev-vdW-DF2's. Its new cases are too few for a pass. Of 6 processes that grew the metal, it grew it in 3, but all of those are just old cases with one more dose. In 6 that grew an oxide or a nitride, it grew no metal, but nothing else either. For 7 precursors, its temperatures of decomposition were a mean 219 K from the published ones (42% of the absolute temperature; +162 K with its sign), or 120 K (23%; +40 K) if their carbon can become graphite, against 85 K for guessing their median. Many of the published ones are only upper bounds, and one is disputed. On the old cases, which are no test of the changes, it grew the metal in 19 of the 24 that did (RPBE in 4, and rev-vdW-DF2 in 2 if every adsorbate crowds every other), and wrongly in 3 of the 11 that didn't. It was off by 78 K (16%; +58 K) in 18 lowest reported temperatures of growth, against 47 K for guessing, and by 267 K (50%; +255 K) in 8 of decomposition, or 126 K (24%; +37 K) with graphite, against 86 K. Temperatures outside 50 to 650 °C count as those ends, and without graphite 9 of the 15 precursors didn't decompose below 650 °C. Most of the processes that grew the metal burn the ligands of Ru, Rh or Ir, and none confirms the model's growth from a chloride, or of a silicide or an aluminide.", "Against the tabulated enthalpies of 26 whole reactions of 12 precursors (halides, carbonyls and RuO₄), for each molecule of precursor, the mean absolute error was 1.57 eV (47% of the mean size) in rev-vdW-DF2, 1.59 (47%) in r²SCAN+rVV10, 1.94 (57%) in optB88-vdW and 1.76 (52%) in RPBE. Every one was too far uphill in every method, so the methods' spread doesn't show this error. VASP repeated three of them in all but RPBE, and was a further 0.05 to 0.36 eV uphill (2% to 13% of the error). In rev-vdW-DF2, 93 differences between them of over 0.3 eV (5.1 on average) were 15% off, and 95% had the right sign. So rev-vdW-DF2 missed our pass mark (0.5 eV and 15%). For 3 that burn two precursors' ligands, the mean absolute error was 5.53 eV (8.9% of the mean size) in rev-vdW-DF2, 4.46 (7.1%) in r²SCAN+rVV10, 5.67 (9.1%) in optB88-vdW and 4.88 (7.8%) in RPBE. So rev-vdW-DF2 missed our pass mark (the same).", "Against 15 barriers of small molecules on Ru, Rh, Ir and NiAl, derived from measurements (three are those of functionals that match molecular beams, one of them RPBE), the mean absolute error was 0.41 eV (46% of the mean size) in rev-vdW-DF2, 0.50 (55%) in r²SCAN+rVV10, 0.35 (39%) in optB88-vdW and 0.16 (18%) in RPBE. On average rev-vdW-DF2 put the 7 from the gas 0.56 eV (77%) too low, the 5 splittings on the surface 0.29 eV (31%) too low and the 3 recombinations 0.28 eV (22%) too high. In rev-vdW-DF2, 29 differences between them of over 0.2 eV (0.87 on average) were 58% off, and 86% had the right sign. So rev-vdW-DF2 missed our pass mark (0.2 eV and 25%, with differences under 50% off and 85% right in sign). RPBE met it. Trends between faces are barely tested. No measured case had a halogen, a precursor or a large ligand, or was on Mo or a silicide.", "Against 9 binding energies of H, O and small molecules on Ru, Rh and Ir, derived from measurements, the mean absolute error was 0.33 eV (29% of the mean size) in rev-vdW-DF2, 0.49 (43%) in r²SCAN+rVV10, 0.33 (29%) in optB88-vdW and 0.29 (25%) in RPBE. In rev-vdW-DF2, all of them were too strong. RPBE's error is mostly that of NH₃ and two alkanes, which it binds too weakly or not at all. In rev-vdW-DF2, 7 differences between them of over 0.2 eV (0.61 on average) were 25% off, and 100% had the right sign. So rev-vdW-DF2 missed our pass mark (0.2 eV and 25%, with differences under 50% off and 85% right in sign). Trends between faces are barely tested. No measured case had a halogen, a precursor or a large ligand, or was on Mo or a compound."], "this_network": {"fragments": 74, "steps": {"with a saddle": 119, "with no saddle on their lowest proposed path": 1, "with an estimated top": 1}, "layers": 20}, "how_steps_are_given": "Each functional's list is the reaction energy and the barrier (electronic, in eV), and log10 of the rate constant per second at 200, 300 and 400 °C. All are for the bare face, and count from reactants that lie apart, so crowding changes them. A rate is the constant times each reactant's coverage, and a landing's is for one site at its dose's pressure. The bonds and the prefactor are rev-vdW-DF2's, and the prefactor goes with the electronic barrier at 300 °C. The lists of fastest steps rank only scissions, chosen transfers and desorption, and not additions or most other reverse steps, which may be faster.", "cycle": {"simulation": "rev-vdW-DF2's at 125 °C", "outcome": "unlimited growth, off the film's composition, with solid C favoured", "its last cycle's balance for each Ir atom, to two figures, without traces but with side reactions, which an endless supply of gas can make huge": "Ir(Me-amd)(CO)2(g) → Ir(s) + 0.99 CH3NC(CH3)NCH2(g) + 2 CO(g) + 0.51 H2(g)", "doubt": "For its gases to leave at 125 °C, the model's crowding has to weaken their binding: CH3NC(CH3)NCH2's by at least 1.2 eV. On a real face they may stay, or react in another way.", "route": "One closed route along that cycle's net flows, for one unit of Ir. Others run beside it, so its net reaction needn't be the balance. On balance this route takes up no Al(C2H5)3.", "net": {"reaction": "Ir(Me-amd)(CO)2(g) → Ir(s) + CH3NC(CH3)NCH2(g) + 2 CO(g) + 1/2 H2(g)", "electronic energy, and free energy at 200, 300 and 400 °C with each gas at 1 bar, in eV": {"rev-vdW-DF2": [2.55, 0.64, 0.3, -0.04], "r²SCAN+rVV10": [2.72, 0.8, 0.46, 0.12], "optB88-vdW": [2.55, 0.63, 0.29, -0.05], "RPBE": [2.53, 0.61, 0.27, -0.07]}, "agreement": "The functionals agree on the sign at 300 °C, where they differ by up to 0.19 eV, or 58% of its mean size.", "by_other_methods": {"about": "Enthalpy at 298 K, partly from measurement. The gases and the solid's free atoms are in each method, in Gaussians, with rev-vdW-DF2's vibrations. The atoms condense by their elements' measured enthalpies of sublimation (CRC Handbook, 2000), and a compound forms from its elements in rev-vdW-DF2. It has no spin–orbit coupling, whose lowering of a heavy atom would put deposition further downhill. No rate or simulation uses it. Against the tabulated enthalpies of 12 reductions of gaseous halides and oxides by H₂, the mean absolute error was 0.46 eV (20% of the mean size) in ωB97M-V, 0.55 (23%) in ωB97M(2) and 0.35 (15%) in CCSD(T). So ωB97M-V missed our pass mark (0.5 eV and 15%). On the 26 reactions by which the slabs' methods were checked, the mean absolute error was 0.72 eV (21% of the mean size) in ωB97M-V, 0.85 (25%) in ωB97M(2) and 0.32 (9.4%) in CCSD(T). On the 3 that burn ligands, the mean absolute error was 1.68 eV (2.7% of the mean size) in ωB97M-V, 1.68 (2.7%) in ωB97M(2) and 0.32 (2.1%) in CCSD(T) (on the 1 that gave a value). No scored case had Rh or Ir.", "enthalpy_at_25_°C_eV": {"CCSD(T)": 2.01, "ωB97M-V": 1.7, "ωB97M(2)": 2.52}}}, "doses": [{"dose": "Ir(Me-amd)(CO)2", "sum": "Ir(Me-amd)(CO)2(g) → Ir(s) + CH3NC(CH3)NCH2(g) + 2 CO(g) + 1/2 H2(g)", "steps": [{"step": "Ir(Me-amd)(CO)2(g) → Ir(Me-amd)(CO)2*", "rev-vdW-DF2": [-3.05, 0.0, 3.6, 3.6, 3.6], "r²SCAN+rVV10": [-3.48, 0.0, 3.6, 3.6, 3.6], "optB88-vdW": [-3.04, 0.0, 3.6, 3.6, 3.6], "RPBE": [-0.93, 0.0, 3.6, 3.2, 2.2]}, {"step": "Ir(Me-amd)(CO)2* → Ir(CH3NC(CH3)NCH2)(CO)2* + H*", "rev-vdW-DF2": [-0.12, 0.65, 8.5, 9.4, 10.1], "r²SCAN+rVV10": [-0.2, 0.59, 9.2, 10.0, 10.6], "optB88-vdW": [0.03, 0.8, 6.9, 8.2, 9.0], "RPBE": [-0.15, 0.54, 9.7, 10.4, 11.0], "bonds_at_the_saddle": "C–H 1.79 Å", "log10_prefactor": 15.2}, {"step": "Ir(CH3NC(CH3)NCH2)(CO)2* → Ir(CO)2* + CH3NC(CH3)NCH2*", "rev-vdW-DF2": [-0.66, 0.48, 7.3, 8.2, 8.8], "r²SCAN+rVV10": [-0.68, 0.56, 6.5, 7.5, 8.2], "optB88-vdW": [-0.78, 0.45, 7.7, 8.5, 9.1], "RPBE": [-0.76, 0.68, 5.2, 6.5, 7.4], "bonds_at_the_saddle": "Ir–N 2.79 Å", "log10_prefactor": 12.4}, {"step": "CH3NC(CH3)NCH2* → CH3NC(CH3)NCH2(g)", "rev-vdW-DF2": [2.9, 2.9, -10.4, -5.2, -1.6], "r²SCAN+rVV10": [3.21, 3.21, -13.7, -7.9, -3.9], "optB88-vdW": [2.87, 2.87, -10.2, -5.0, -1.4], "RPBE": [1.44, 1.44, 5.1, 7.6, 9.3], "log10_prefactor": 20.3}, {"step": "Ir(CO)2* → Ir(CO)* + CO*", "rev-vdW-DF2": [0.03, 0.57, 6.6, 7.6, 8.3], "r²SCAN+rVV10": [0.0, 0.54, 6.9, 7.8, 8.5], "optB88-vdW": [0.04, 0.63, 5.9, 7.1, 7.8], "RPBE": [0.02, 0.74, 4.8, 6.1, 7.0], "bonds_at_the_saddle": "Ir–C 2.59 Å", "log10_prefactor": 12.6}, {"step": "Ir(CO)* → Ir* + CO*", "rev-vdW-DF2": [0.16, 0.66, 5.6, 6.8, 7.7], "r²SCAN+rVV10": [0.14, 0.62, 6.0, 7.2, 8.0], "optB88-vdW": [0.18, 0.73, 4.9, 6.2, 7.2], "RPBE": [0.21, 0.85, 3.6, 5.1, 6.2], "bonds_at_the_saddle": "Ir–C 2.38 Å", "log10_prefactor": 12.6}, {"step": "CO* → CO(g)", "times": "2", "rev-vdW-DF2": [2.19, 2.19, -6.7, -2.8, -0.1], "r²SCAN+rVV10": [2.42, 2.42, -9.0, -4.7, -1.7], "optB88-vdW": [2.11, 2.11, -5.8, -2.0, 0.6], "RPBE": [1.85, 1.85, -3.1, 0.2, 2.5], "log10_prefactor": 16.5}, {"step": "2 H* → H2*, with no saddle by assumption", "times": "1/2", "note": "Many starts of H2* fell apart as they relaxed on the learned potential PET-MAD, so the simulation lets it split and rejoin with no saddle, beside any path that has one. DFT didn't test that.", "reaction_energy_eV": {"rev-vdW-DF2": 1.2, "r²SCAN+rVV10": 1.43, "optB88-vdW": 1.09, "RPBE": 1.04}}, {"step": "H2* → H2(g)", "times": "1/2", "rev-vdW-DF2": [0.04, 0.04, 11.7, 11.6, 11.5], "r²SCAN+rVV10": [0.04, 0.04, 11.7, 11.6, 11.5], "optB88-vdW": [0.06, 0.06, 11.5, 11.5, 11.4], "RPBE": [-0.01, 0.0, 12.2, 12.0, 11.9], "log10_prefactor": 11.9}, {"step": "Ir* → Ir(s)", "reaction_energy_eV": {"rev-vdW-DF2": -1.71, "r²SCAN+rVV10": -1.82, "optB88-vdW": -1.55, "RPBE": -1.53}}]}]}, "competing_reactions": {"fastest_steps_of_each_reactant_and_ligand": {"Ir(Me-amd)(CO)2*": [{"step": "Ir(Me-amd)(CO)2* → Ir(CO)2* + Me-amd*", "rev-vdW-DF2": [-0.37, 0.19, 10.6, 10.9, 11.2], "r²SCAN+rVV10": [-0.43, 0.18, 10.8, 11.1, 11.3], "optB88-vdW": [-0.33, 0.25, 9.9, 10.4, 10.7], "RPBE": [-0.66, 0.18, 10.7, 11.0, 11.3], "bonds_at_the_saddle": "Ir–N 2.62 Å", "log10_prefactor": 12.6}, {"step": "Ir(Me-amd)(CO)2* → Ir(Me-amd)(CO)* + CO*", "rev-vdW-DF2": [-0.78, 0.4, 9.9, 10.6, 11.1], "r²SCAN+rVV10": [-0.95, 0.37, 10.2, 10.9, 11.3], "optB88-vdW": [-0.71, 0.44, 9.5, 10.2, 10.8], "RPBE": [-0.84, 0.01, 13.0, 13.1, 13.1], "bonds_at_the_saddle": "Ir–C 2.87 Å", "log10_prefactor": 14.1}, {"step": "Ir(Me-amd)(CO)2* → Ir(CH3NC(CH3)NCH2)(CO)2* + H*", "values": "as above"}, {"step": "Ir(Me-amd)(CO)2* → Ir(Me-amd)(CO)2(g)", "rev-vdW-DF2": [3.05, 3.05, -10.7, -5.2, -1.3], "r²SCAN+rVV10": [3.48, 3.48, -15.3, -9.0, -4.6], "optB88-vdW": [3.04, 3.04, -10.6, -5.1, -1.3], "RPBE": [0.93, 0.93, 11.9, 13.1, 13.1], "log10_prefactor": 21.6}], "Al(C2H5)3*": [{"step": "Al(C2H5)3* → Al(C2H5)2* + C2H5*", "note": "Its lowest proposed path had no saddle. Any further barrier is the height of a pose on that path over the lowest one.", "rev-vdW-DF2": [-0.47, 0.0, 12.5, 12.5, 12.5], "r²SCAN+rVV10": [-0.59, 0.0, 12.3, 12.3, 12.3], "optB88-vdW": [-0.36, 0.0, 12.8, 12.7, 12.6], "RPBE": [-0.49, 0.0, 12.8, 12.7, 12.6], "log10_prefactor": 12.5}, {"step": "Al(C2H5)3* → Al(C2H5)3(g)", "rev-vdW-DF2": [2.06, 2.06, -2.4, 1.3, 3.8], "r²SCAN+rVV10": [2.34, 2.34, -5.4, -1.2, 1.7], "optB88-vdW": [2.05, 2.05, -2.2, 1.4, 3.9], "RPBE": [0.58, 0.58, 13.0, 13.1, 13.1], "log10_prefactor": 19.4}], "Me-amd*": [{"step": "Me-amd* → CH3NC(CH3)NCH2* + H*", "rev-vdW-DF2": [-0.42, 0.67, 7.1, 8.1, 8.8], "r²SCAN+rVV10": [-0.45, 0.64, 7.3, 8.3, 9.0], "optB88-vdW": [-0.41, 0.69, 6.8, 7.9, 8.6], "RPBE": [-0.24, 0.83, 5.4, 6.7, 7.6], "bonds_at_the_saddle": "C–H 1.40 Å", "log10_prefactor": 14.0}], "CO*": [{"step": "CO* → CO(g)", "values": "as above"}, {"step": "CO* → C* + O*", "rev-vdW-DF2": [1.5, 2.81, -17.1, -12.0, -8.4], "r²SCAN+rVV10": [1.54, 3.0, -19.1, -13.7, -9.8], "optB88-vdW": [1.4, 2.82, -17.2, -12.1, -8.5], "RPBE": [2.09, 3.19, -21.1, -15.4, -11.3], "bonds_at_the_saddle": "C–O 1.79 Å", "log10_prefactor": 12.7}], "C2H5*": [{"step": "C2H5* → CH3CH* + H*", "rev-vdW-DF2": [-0.12, 0.46, 9.0, 9.6, 10.1], "r²SCAN+rVV10": [-0.23, 0.4, 9.7, 10.2, 10.6], "optB88-vdW": [0.0, 0.59, 7.7, 8.5, 9.2], "RPBE": [0.0, 0.54, 8.1, 8.9, 9.5], "bonds_at_the_saddle": "C–H 1.56 Å", "log10_prefactor": 13.7}, {"step": "C2H5* → C2H4* + H*", "rev-vdW-DF2": [-0.64, 0.55, 7.5, 8.3, 8.9], "r²SCAN+rVV10": [-0.8, 0.49, 8.2, 8.9, 9.4], "optB88-vdW": [-0.52, 0.68, 6.1, 7.2, 7.9], "RPBE": [-0.49, 0.7, 6.0, 7.0, 7.8], "bonds_at_the_saddle": "C–H 1.55 Å", "log10_prefactor": 13.2}, {"step": "C2H5* → CH2* + CH3*", "rev-vdW-DF2": [0.37, 1.54, -3.4, -0.6, 1.3], "r²SCAN+rVV10": [0.29, 1.51, -3.0, -0.3, 1.6], "optB88-vdW": [0.46, 1.66, -4.6, -1.6, 0.5], "RPBE": [0.48, 1.7, -5.1, -2.0, 0.1], "bonds_at_the_saddle": "C–C 1.93 Å", "log10_prefactor": 13.0}]}, "the_precursor_alone": {"about": "One dose and purge of the precursor on the clean face at 400 °C, in rev-vdW-DF2's simulation.", "gases_given_off_less_taken_up_per_nm2": {"CO(g)": 6500, "Ir(Me-amd)(CO)2(g)": -3200, "CH3NC(CH3)NCH2(g)": 3200, "H2(g)": 1700, "HCN(g)": 94, "C2H2(g)": 42, "HMe-amd(g)": 0.3}, "left_on_each_nm2": {"C2*": 5.1, "Al(Me-amd)*": 2.6, "CN*": 0.82, "Ir*": 0.068}, "one_of_its_routes": "Ir(Me-amd)(CO)2(g) → Ir(s) + CH3NC(CH3)NCH2(g) + 2 CO(g) + 1/2 H2(g)", "steps": [{"step": "Ir(Me-amd)(CO)2(g) → Ir(Me-amd)(CO)2*", "values": "as above"}, {"step": "Ir(Me-amd)(CO)2* → Ir(Me-amd)(CO)* + CO*", "values": "as above"}, {"step": "Ir(Me-amd)(CO)* → Ir(CO)* + Me-amd*", "rev-vdW-DF2": [0.44, 0.5, 7.7, 8.6, 9.2], "r²SCAN+rVV10": [0.51, 0.55, 7.2, 8.2, 8.9], "optB88-vdW": [0.42, 0.47, 8.0, 8.9, 9.5], "RPBE": [0.2, 0.45, 8.1, 9.0, 9.6], "bonds_at_the_saddle": "Ir–N 2.89 Å", "log10_prefactor": 13.0}, {"step": "Me-amd* → CH3NC(CH3)NCH2* + H*", "values": "as above"}, {"step": "CH3NC(CH3)NCH2* → CH3NC(CH3)NCH2(g)", "values": "as above"}, {"step": "Ir(CO)* → Ir* + CO*", "values": "as above"}, {"step": "CO* → CO(g)", "times": "2", "values": "as above"}, {"step": "2 H* → H2*, with no saddle by assumption", "times": "1/2", "values": "as above"}, {"step": "H2* → H2(g)", "times": "1/2", "values": "as above"}, {"step": "Ir* → Ir(s)", "values": "as above"}]}, "by_thermodynamics": {"about": "Each reactant's most favourable overall reaction by itself or with the film, whatever its rate, among the calculated solids and this network's gases, by rev-vdW-DF2's free energy at 300 °C.", "Ir(Me-amd)(CO)2": {"reaction": "10/3 IrAl(s) + Ir(Me-amd)(CO)2(g) → 2/3 Al2O3(s) + 2 AlN(s) + 13/3 Ir(s) + 15/4 C(s) + 9/4 CH4(g)", "electronic energy, and free energy at 200, 300 and 400 °C with each gas at 1 bar, in eV": {"rev-vdW-DF2": [-9.59, -9.57, -9.53, -9.49], "r²SCAN+rVV10": [-10.18, -10.16, -10.12, -10.07], "optB88-vdW": [-10.24, -10.21, -10.17, -10.13], "RPBE": [-6.48, -6.45, -6.41, -6.37]}, "agreement": "The functionals agree on the sign at 300 °C, where they differ by up to 3.76 eV, or 42% of its mean size."}, "Al(C2H5)3": {"reaction": "1/2 IrAl(s) + Al(C2H5)3(g) → 1/2 IrAl3(s) + 9/4 C(s) + 15/4 CH4(g)", "electronic energy, and free energy at 200, 300 and 400 °C with each gas at 1 bar, in eV": {"rev-vdW-DF2": [-2.57, -4.08, -4.36, -4.63], "r²SCAN+rVV10": [-2.7, -4.21, -4.49, -4.76], "optB88-vdW": [-2.45, -3.96, -4.24, -4.51], "RPBE": [-2.46, -3.97, -4.25, -4.52]}, "agreement": "The functionals agree on the sign at 300 °C, where they differ by up to 0.25 eV, or 6% of its mean size."}}, "decomposition_in_the_gas": {"method": "Single points in Gaussian bases in our DFT code, on PBE0-D3(BJ) structures, for the single steps that a search with the learned potential OrbMol-v2 found likeliest. Saddles have transition-state theory's rates, and bonds that break without one a ceiling, from rejoining at every collision. The rates are for 10 Pa of the vapour in 100 Pa of N2, and are forward ones alone, so less is lost where the products rejoin. Surfaces, chains and routes of several steps aren't counted, and can be far faster. Against 5 measured rates of silanes' and aluminium alkyls' eliminations at high pressure, the rates were off by a mean factor of 18.1 in ωB97M-V, 19.8 in PBE0-D3(BJ) and 86.0 in r²SCAN-D4. As free-energy barriers, in ωB97M-V, 8 differences between them of over 0.2 eV (0.68 on average) were 29% off, and 100% had the right sign. So ωB97M-V missed our pass mark (tenfold, with differences under 50% off and 85% right in sign). No transition metal's rate was checked, nor the slowing at low pressure. These rates aren't in the simulation.", "Ir(Me-amd)(CO)2": {"fastest_at_400_°C": "Ir(Me-amd)(CO)2 → Ir(Me-amd)(CO) + CO", "log10 of a ceiling on the calculated channels' forward rate per second at 200, 300 and 400 °C": {"ωB97M-V": [-10.6, -5.5, -1.9], "PBE0-D3(BJ)": [-13.8, -8.2, -4.2], "r²SCAN-D4": [-14.9, -9.1, -5.0], "ωB97M(2)": [-12.5, -7.1, -3.3], "CCSD(T)": [-11.4, -6.2, -2.5]}}, "Al(C2H5)3": {"fastest_at_400_°C": "Al(C2H5)3 → AlH(C2H5)2 + C2H4", "log10 of the calculated channels' forward rate per second at 200, 300 and 400 °C": {"ωB97M-V": [-1.5, 1.0, 2.8], "PBE0-D3(BJ)": [-0.8, 1.6, 3.3], "r²SCAN-D4": [0.5, 2.6, 4.2], "ωB97M(2)": [-2.0, 0.6, 2.4], "CCSD(T)": [-1.8, 0.8, 2.6]}}}}, "simulated_growth": {"about": "Simulated every 25 °C. Growth is the metal's atoms a nm² in the last cycle, and counts from 0.15. It's unlimited, as in chemical vapour deposition, if it's over 30 or if a dose of the precursor by itself still deposits over a quarter as much after 200 to 1,900 s of it, on the shared steps, which lack any traps or routes that this cycle's add. That deposit may then still be changing, by tenfold or more. What one reactant deposits otherwise is named at about that share, and etching is a net loss of the metal. Such rates assume an endless supply of gas. Self-limited growth needn't be saturated, since the cycle may clear the residues that stop a reactant by itself. A window is where growth is self-limited, the metal's share of the deposit is within 9 at.% of the film's, the precursor doesn't go on depositing with its residues, and no foreign solid is named. One is named only if it's favoured at the end of every dose (in unlimited growth, of the precursor's), among the elements and the incomplete set of compounds, nearly all binary, that were calculated. The face also has to hold over one atom a nm² of each of its foreign elements, even if only in whole ligands, so a solid may be favoured within a window too. Of several, the one that gains most for each of its atoms is named, though another may be more stable. Where the cycles swing, and no solid passes that test in all of them, one that passes it in over half of them is named. Wherever growth passed those tests as self-limited, up to five cycles were also run with the precursor's dose 100 times as long, and likewise with that of any co-reactant with Al or Zn. The precursor's part of a deposit is its metal, and that co-reactant's is all the rest. Unless that part was then under 4.5 atoms a nm², or under 7.5 times the usual growth, whole runs followed with the dose 10 and 100 times as long, and one that swings gives its mean. A rise from one length to the next is steep if each usual dose's length adds over 0.15 atoms a nm², and over a quarter of the usual growth. Growth doesn't count as self-limited where that part passes 45 atoms a nm² (80 for the precursor on a metal, with a co-reactant of Si or B, or with one of Al or Zn where the precursor alone deposits under 0.15) with or after a steep rise, even if it then levels off. Where the hundredfold dose gave under 45, but over 13.5 and over 22.5 times the usual growth, a dose 1,000 times as long was run too, which counts only if its own rise is steep. All those runs start from the clean face, which a longer dose can poison sooner, so a rise can be missed. The amounts are given up to 400 °C, and not for the further runs. All four functionals put every checked deposition from a halide, a carbonyl or RuO4 too far uphill, by about half of its enthalpy's mean size, so a lack of growth, or etching, may be false even where they agree.", "doubt": "Any metal from the precursor by itself grows at this compound face's rates, though it would soon cover the face, so such growth may be false. As the precursor lands, a ligand already lets go of much of its hold on the metal, so its binding includes that, and its first barriers aren't those of the whole molecule. Whether a search finds such a form is partly chance, and can make similar precursors' binding differ by over 2 eV. The precursor's carbon has no sink in the model's main runs, so any that stays shuts the face, and limits the growth by assumption. A lack of deposition by the precursor alone, or a window's upper end, is therefore no sign that it's stable. In the other limit, if its carbon can also become graphite with no barrier, which may be too easy, the precursor alone first goes on depositing at 125 °C in rev-vdW-DF2. Only bare C atoms and chains become graphite, so any other fragments can jam the face, and delay that by over 100 K.", "rev-vdW-DF2": {"outcomes": {"50 to 100 °C": "no growth of IrAl", "125 to 325 °C": "unlimited growth, off the film's composition, with solid C favoured", "350 to 650 °C": "no growth of IrAl, with solid C favoured"}, "°C": [100, 150, 200, 250, 300, 350, 400], "Ir in a cycle": [0.088, 2.2, 9.6, 140, 960, 0, 0], "Al in a cycle": [0, 0, 0.071, 1.1, 11, 0, 0.046], "Ir from the precursor alone, with no sink for its carbon": [0.029, 1.5, 12, 130, 890, 2400, 3200], "Ir from the precursor alone, if its residues can form solids, and its carbon graphite, with no barrier": [0.029, 1.7, 14, 160, 1200, 4400, 10000], "atoms from Al(C2H5)3 alone, in one dose after a long exposure of the clean face": [0, 0, 0, 0.059, 0, 0, 0], "still_changing_in_the_last_cycle": "150 to 200, 500 and 625 to 650 °C", "C left in broken ligands by its first dose": [0.24, 0.43, 1.4, 8.2, 8.8, 9.5, 11], "at_100_°C_where_the_cycles_give_no_growth": {"left_on_each_nm2": {"Al(C2H5)*": 4.7, "Ir(CO)2*": 3.6, "H*": 2.6, "CO*": 0.21}, "most_limiting_step": "Ir(CO)* → Ir* + CO*, in the dose and purge of Al(C2H5)3. Its barrier on the bare face is 0.66 eV. Made ten times faster both ways, it raises the growth a few cycles later from 0.088 to 0.26, the most of 9 tried that pile up no residue. Over the last 20 of 200 more cycles the mean growth is 0.25 with that haste, and 0.088 without. It makes a bare adatom, which real growth may not need."}}, "r²SCAN+rVV10": {"outcomes": {"50 to 75 °C": "no growth of IrAl", "100 to 125 °C": "no growth of IrAl, with solid C favoured", "150 to 425 °C": "unlimited growth, off the film's composition, with solid C favoured", "450 to 575 °C": "no growth of IrAl, with solid C favoured", "600 °C": "no growth of IrAl, with solid C favoured; the co-reactant by itself, from the clean face, goes on depositing its own metal", "625 to 650 °C": "no growth of IrAl, with solid C favoured"}, "°C": [100, 150, 200, 250, 300, 350, 400], "Ir in a cycle": [0.012, 0.59, 3.5, 37, 300, 1400, 3700], "Al in a cycle": [0, 0, 0, 0.082, 0.45, 5.6, 17], "Ir from the precursor alone, with no sink for its carbon": [0.0056, 0.3, 2.4, 32, 270, 1300, 3400], "Ir from the precursor alone, if its residues can form solids, and its carbon graphite, with no barrier": [0.0056, 0.37, 2.5, 41, 350, 1900, 6300], "atoms from Al(C2H5)3 alone, in one dose after a long exposure of the clean face": [0, 0, 0, 0, 0.068, 0.83, 5.2], "still_changing_in_the_last_cycle": "150 to 175 and 525 to 550 °C", "earlier_cycles_that_did_grow_where_the_last_doesn't,_if_ten_or_more": {"125 °C": 14}, "C left in broken ligands by its first dose": [1.5, 1.1, 2.3, 8.7, 8.5, 8.5, 9.4], "at_125_°C_where_the_cycles_give_no_growth": {"left_on_each_nm2": {"H*": 11, "Al(C2H5)*": 4.7, "Ir(CO)2*": 2.4, "CO*": 1.2}, "most_limiting_step": "CO* → CO(g), in the dose and purge of Ir(Me-amd)(CO)2. Its barrier on the bare face is 2.42 eV. Made ten times faster both ways, it raises the growth a few cycles later from 0.12 to 0.39, the most of 9 tried that pile up no residue. Over the last 20 of 200 more cycles the mean growth is 0.23 with that haste, and 0.1 without."}}, "optB88-vdW": {"outcomes": {"50 to 100 °C": "no growth of IrAl", "125 to 275 °C": "unlimited growth, off the film's composition, with solid C favoured", "300 to 650 °C": "no growth of IrAl, with solid C favoured"}, "°C": [100, 150, 200, 250, 300, 350, 400], "Ir in a cycle": [0.07, 2.8, 9.3, 69, 0, 0, 0], "Al in a cycle": [0, 0, 0.022, 0.47, 0, 0.023, 0.061], "Ir from the precursor alone, with no sink for its carbon": [0.024, 1.5, 10, 86, 160, 140, 120], "Ir from the precursor alone, if its residues can form solids, and its carbon graphite, with no barrier": [0.024, 1.6, 14, 150, 580, 1400, 3300], "still_changing_in_the_last_cycle": "150 to 200 °C", "where_the_layer_swings_from_cycle_to_cycle_so_that_the_last_ones'_mean_is_given": "250 °C", "C left in broken ligands by its first dose": [0.3, 0.036, 0.31, 6.1, 9.7, 10, 11], "at_100_°C_where_the_cycles_give_no_growth": {"left_on_each_nm2": {"Al(C2H5)*": 4.7, "Ir(CO)2*": 3.6, "H*": 0.57, "CO*": 0.1}, "most_limiting_step": "Ir(CO)* → Ir* + CO*, in the dose and purge of Al(C2H5)3. Its barrier on the bare face is 0.73 eV. Made ten times faster both ways, it raises the growth a few cycles later from 0.07 to 0.23, the most of 9 tried that pile up no residue. Over the last 20 of 200 more cycles the mean growth is 0.22 with that haste, and 0.07 without. It makes a bare adatom, which real growth may not need."}}, "RPBE": {"outcomes": {"50 to 75 °C": "no growth of IrAl", "100 to 125 °C": "no growth of IrAl, with solid C favoured", "150 to 300 °C": "unlimited growth, off the film's composition, with solid C favoured", "325 to 650 °C": "no growth of IrAl, with solid C favoured"}, "°C": [100, 150, 200, 250, 300, 350, 400], "Ir in a cycle": [0.012, 0.39, 3.4, 17, 55, 0, 0], "Al in a cycle": [0, 0, 0, 0, 0, 0, 0], "Ir from the precursor alone, with no sink for its carbon": [0.02, 0.27, 3.4, 19, 63, 170, 420], "Ir from the precursor alone, if its residues can form solids, and its carbon graphite, with no barrier": [0.02, 0.27, 3.4, 19, 63, 170, 430], "still_changing_in_the_last_cycle": "325 and 575 to 600 °C", "earlier_cycles_that_did_grow_where_the_last_doesn't,_if_ten_or_more": {"325 °C": 72}, "C left in broken ligands by its first dose": [0, 0, 0, 0, 0, 0, 0], "at_125_°C_where_the_cycles_give_no_growth": {"left_on_each_nm2": {"Al(C2H5)*": 4.7, "CO*": 3.7, "C2H2*": 0.25, "Ir(CO)2*": 0.077}, "most_limiting_step": "CO* → CO(g), in the dose and purge of Al(C2H5)3. Its barrier on the bare face is 1.85 eV. Made ten times faster both ways, it raises the growth a few cycles later from 0.11 to 0.31, the most of 10 tried that pile up no residue. Over the last 20 of 200 more cycles the mean growth is 0.31 with that haste, and 0.11 without."}}, "rev-vdW-DF2, if every adsorbate crowds every other": {"50 to 75 °C": "no growth of IrAl", "100 °C": "no growth of IrAl, with solid AlN favoured", "125 to 300 °C": "no growth of IrAl, with solid C favoured", "325 °C": "growth, off the film's composition, with solid C favoured; the deposit rises steeply with a longer dose of Ir(Me-amd)(CO)2, to several layers", "350 °C": "unlimited growth, off the film's composition, with solid C favoured", "375 to 650 °C": "no growth of IrAl, with solid C favoured"}}, "one_simulated_cycle": {"about": "Cycle 100 of rev-vdW-DF2's simulation at 125 °C, on each nm². Only the largest amounts are given.", "doses": [{"dose": "Ir(Me-amd)(CO)2", "gases_given_off_less_taken_up": {"CO(g)": 1.3, "Ir(Me-amd)(CO)2(g)": -0.74, "CH3NC(CH3)NCH2(g)": 0.74, "H2(g)": 0.14}, "left_after_its_purge": {"Al(C2H5)*": 4.7, "Ir(CO)2*": 3.2, "H*": 2.5, "CO*": 0.44, "CN*": 0.19, "C2*": 0.16}, "change_in_solids": {"Ir(s)": 0.27}}, {"dose": "Al(C2H5)3", "gases_given_off_less_taken_up": {"H2(g)": 0.23, "CO(g)": 0.18}, "left_after_its_purge": {"Al(C2H5)*": 4.7, "Ir(CO)2*": 2.7, "H*": 2.1, "CO*": 1.2, "CN*": 0.23, "C2*": 0.21}, "change_in_solids": {"Ir(s)": 0.47}}]}, "simulated_window_up_to_400_°C": {"rev-vdW-DF2": "none", "r²SCAN+rVV10": "none", "optB88-vdW": "none", "RPBE": "none", "agreement": "No functional has one.", "rev-vdW-DF2, if every adsorbate crowds every other": "none"}}